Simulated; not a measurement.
{"conductor": "Al3Sc (L12)", "grain_boundary": "asymmetric 35.4° boundary (1 -4 1)/(-11 -4 5) (Σ27)", "guest": "O", "series": ["1.88 guests per nm² at the asymmetric 35.4° boundary (1 -4 1)/(-11 -4 5) (Σ27) of Al3Sc (L12)"], "method_of_the_energies": "Plane-wave PAW DFT in our DFT code, at 0 K, without vibrations or spin–orbit coupling. The periodic cell has 396 atoms, and two boundaries about 16 Å apart, which an inversion makes alike. r²SCAN relaxed its atoms (to 0.015 eV/Å, on a coarser mesh, and without the program's test for saddles) and its third vector. The energies are single points on a mesh of 10 k-points in the whole zone, in a single layer along the normal, with a Gaussian smearing of 0.15 eV extrapolated to none, and with the search for lower electronic states on. Those in PBEsol and RPBE are on r²SCAN's structures, scaled evenly to each method's own bulk volume. The plane waves fade out smoothly around 540 eV in r²SCAN, 510 eV in PBEsol and 510 eV in RPBE. The segregation energy is the mean cost of moving a guest to the boundary from the perfect crystal, so a negative one favours the boundary. In the perfect crystal the guest is taken as an added atom, and has the lowest of 3 forms that r²SCAN relaxed, in holes that a learned potential proposed. That cell is fixed, and has 144 sites and 56 k-points. Any of the host's formula units that are gained or lost count at the bulk's energy. The clean boundary has the same cutoffs and k-points.", "method_of_the_resistance": "Landauer transmission at zero bias between two semi-infinite perfect crystals, from plane-wave PAW DFT in our DFT code, in r²SCAN, PBEsol and LAK (the meta-GGA of Lebeda, Aschebrock and Kümmel), all on one structure. The junction's potential comes from a slab of 574 atoms, with about 15 Å or more of each crystal, k-points that span 38 Å or more, a Gaussian smearing of 0.1 eV and no search for lower electronic states. Each crystal's potential comes from a bulk run of its own. The plane waves fade out smoothly around 540 eV in r²SCAN, 510 eV in PBEsol and 570 eV in LAK. The conductance per area, G, is averaged over the electrons' energies at 300 K, with the atoms at rest, and is summed over 26 inequivalent k-points in r²SCAN, on a fixed mesh of 8×6. With G₁ and G₂ the perfect crystals' ballistic conductances, the specific resistance is 1/G − (1/G₁ + 1/G₂)/2, a formula that takes the arriving electrons' directions to be randomised. 1 fΩ m² is 10⁻¹⁵ Ω m². The junction is one boundary of the periodic cell, cut midway to the next on each side, and not relaxed again. The program's second, refined self-consistent run was left out.", "structure_found_by": "The clean boundary is the lowest that r²SCAN relaxed after a search on learned potentials. Each of its repeats was given 4 guests. 4 independent searches, and one more from their best, made 8,850 trials on the learned NEP89 and PET-MAD-XS, many with annealing, that varied the guests' places and the host's atoms. The learned PET-MAD ranked the best, and another learned potential annealed the lowest again. r²SCAN relaxed 16 candidates, and this is the lowest that ended soundly, as the relaxation's mesh ranked them. No larger repeat was tried, and the search kept the boundary to a layer about 10 Å thick. The host could rebuild, so the added resistance includes any change of the host's own form, and the segregation energy any gain that the clean boundary's search had missed.", "tests": "For three lone O and C atoms at such boundaries in Ru and Cu, finer meshes at the boundary changed the segregation energy by at most 0.025 eV (2.5%). A finer sum over k-points, with 15 Å of each crystal in place of 11, changed the added resistance by at most 3% of itself. Thicker grains weren't tested with a guest. Without one, grains about 1.7 times as thick changed the resistance by 7% in MoSi2, by 4% in Cu and by under 2% in seven other conductors. On 15 ordered grain boundaries in 11 conductors, 25 Å of each crystal in the slab changed the resistance by at most 0.5%. As a second code, SIESTA with TBtrans repeated 21 of our smaller general boundaries and faults in PBEsol, on the same structures and by the same formula. Of those, 9 had guests, and all were drawn at random. Our DFT code's whole resistance differed from SIESTA's by a median 0.9%, and by at most 19%.", "lab_check": "We found no usable measurement of what a known amount of an impurity adds to a boundary's resistance. On elemental metals' clean boundaries this method missed its lab check, as in earlier studies, since real polycrystals resisted up to several times as much. These energies haven't been compared with measurements.", "geometry": {"chosen": "At random, from the boundaries with unlike planes on the two sides that fit a small periodic cell, are turned by over 15° and lie over 10° from a symmetric one, leaving out those near Σ3 to Σ11. It stands for a general boundary, but isn't a draw from a real film's.", "lower grain": {"plane": "(1 -4 1)", "along_x": "[-1 -1 -3]"}, "upper grain": {"plane": "(-11 -4 5)", "along_x": "[-1 -1 -3]"}, "disorientation_deg": 35.4, "that_smallest_equivalent_rotation's_axis_from_the_boundary's_normal_deg": 18, "sigma": 27, "largest_strain_of_either_grain_in_the_plane_percent": 0.0, "r²SCAN_lattice_constants_A": [4.087, 4.087, 4.087]}, "guests_per_nm2": 1.88, "segregation_energy_eV": {"r²SCAN": -1.45, "PBEsol": -1.34, "RPBE": -1.28}, "resistance": {"r²SCAN": {"specific_resistance_fOhm_m2": 2.1, "conductance_per_fOhm_m2": 0.2598, "perfect_crystal's_ballistic_conductance_per_fOhm_m2": {"lower grain": 0.577, "upper grain": 0.564}, "percent_of_channels_reflected": {"lower grain": 55.0, "upper grain": 54.0}, "percent_that_must_reflect_for_want_of_a_channel_at_the_same_wavevector_of_this_cell": {"lower grain": 6.0, "upper grain": 4.0}, "change_in_the_resistance_on_every_other_k_point_percent": 1.5}, "PBEsol": {"specific_resistance_fOhm_m2": 2.07, "conductance_per_fOhm_m2": 0.2623, "perfect_crystal's_ballistic_conductance_per_fOhm_m2": {"lower grain": 0.579, "upper grain": 0.568}, "percent_of_channels_reflected": {"lower grain": 54.7, "upper grain": 53.8}, "percent_that_must_reflect_for_want_of_a_channel_at_the_same_wavevector_of_this_cell": {"lower grain": 6.0, "upper grain": 4.0}, "change_in_the_resistance_on_every_other_k_point_percent": 1.8}, "LAK": {"specific_resistance_fOhm_m2": 2.12, "conductance_per_fOhm_m2": 0.2582, "perfect_crystal's_ballistic_conductance_per_fOhm_m2": {"lower grain": 0.576, "upper grain": 0.563}, "percent_of_channels_reflected": {"lower grain": 55.2, "upper grain": 54.1}, "percent_that_must_reflect_for_want_of_a_channel_at_the_same_wavevector_of_this_cell": {"lower grain": 6.0, "upper grain": 4.0}, "change_in_the_resistance_on_every_other_k_point_percent": 1.2}}, "its_range_across_methods_as_percent_of_their_mean": 2.3, "resistivity_that_one_such_boundary_across_a_line_every_10_nm_would_add_uOhm_cm": {"r²SCAN": 21.0, "PBEsol": 20.7, "LAK": 21.2}, "the_clean_boundary": {"r²SCAN_energy_J_m2": 1.17, "specific_resistance_fOhm_m2": {"r²SCAN": 1.77, "PBEsol": 1.74, "LAK": 1.78}}, "added_resistance": {"fOhm_m2": {"r²SCAN": 0.33, "PBEsol": 0.32, "LAK": 0.33}, "as_percent_of_the_clean": {"r²SCAN": 18.7, "PBEsol": 18.6, "LAK": 18.7}, "agreement": "Every method has the resistance rise.", "fOhm_m2_on_every_other_k_point": {"r²SCAN": 0.36, "PBEsol": 0.36, "LAK": 0.37}}, "the_boundary": {"about": "In r²SCAN, against the perfect crystal with as many atoms. An atom is disturbed if its dozen or so nearest neighbours lie, as a root mean square, over 0.29 Å from their places on either side, where one of the wrong element counts as missing. Those counts, the distances and the holes are of the host's atoms alone. A guest's neighbours reach to 1.25 times its shortest bond to another element, allowing for the atoms' sizes.", "guests": [{"height_over_the_boundary's_plane_A": 0.5, "neighbours_A": [["Al", 1.83], ["Sc", 2.05], ["Sc", 2.09], ["Sc", 2.1]], "Voronoi_volume_A3": 12.2}, {"height_over_the_boundary's_plane_A": 0.3, "neighbours_A": [["Al", 1.85], ["Sc", 2.09], ["Sc", 2.12], ["Sc", 2.23]], "Voronoi_volume_A3": 11.5}, {"height_over_the_boundary's_plane_A": -0.8, "neighbours_A": [["Al", 1.76], ["Sc", 1.96], ["Sc", 1.97]], "Voronoi_volume_A3": 13.8}, {"height_over_the_boundary's_plane_A": -1.2, "neighbours_A": [["Al", 1.79], ["Al", 1.81], ["Sc", 2.17], ["Sc", 2.21]], "Voronoi_volume_A3": 12.0}], "the_guest_in_the_bulk": {"sort": "an added atom", "neighbours_A": [["Al", 1.82], ["Al", 1.82], ["Al", 1.82], ["Sc", 2.12]], "Voronoi_volume_A3": 10.5}, "with_the_guests": {"repeat's_area_A2": 212.6, "excess_volume_A3_per_A2": 0.6, "disturbed_atoms_per_nm2": 35.3, "thickness_of_their_layer_A": 9.5, "change_in_pairs_within_3.49_A_per_nm2": {"Al–Al": -9.4, "Al–Sc": -12.2, "Sc–Sc": 4.2}, "shortest_distances_A": {"Al–Al": {"here": 2.56, "in_the_bulk": 2.89}, "Al–Sc": {"here": 2.77, "in_the_bulk": 2.89}, "Sc–Sc": {"here": 3.14, "in_the_bulk": 4.09}}, "roomiest_hole's_distance_to_its_atoms_A": {"here": 2.43, "in_the_bulk": 2.04}}, "clean": {"repeat's_area_A2": 212.6, "excess_volume_A3_per_A2": 0.44, "disturbed_atoms_per_nm2": 32.5, "thickness_of_their_layer_A": 7.0, "change_in_pairs_within_3.49_A_per_nm2": {"Al–Al": -8.9, "Al–Sc": -9.4, "Sc–Sc": 3.3}, "shortest_distances_A": {"Al–Al": {"here": 2.54, "in_the_bulk": 2.89}, "Al–Sc": {"here": 2.73, "in_the_bulk": 2.89}, "Sc–Sc": {"here": 3.22, "in_the_bulk": 4.09}}, "roomiest_hole's_distance_to_its_atoms_A": {"here": 2.42, "in_the_bulk": 2.04}}}, "structure": {"repeat_in_the_plane_A": [[13.5538, 0.0, 0.0], [-6.1608, 15.6828, 0.0]], "lower_crystal": {"fills_the_heights_below_A": -0.241, "vectors_A": [[2.4643, 5.2276, 0.0], [-11.0895, 5.2276, 0.0], [-3.6965, -1.4521, 0.9632]], "atoms_A": [["Sc", 1.848, 11.907, -0.963], ["Al", -0.616, 11.472, -2.408], ["Al", -0.616, 13.069, 0.0], ["Al", 0.616, 14.085, -2.408]]}, "atoms_between_A": [["Sc", -1.835, 10.46, -0.009], ["Al", 7.991, 2.612, -0.003], ["Al", -3.08, 7.841, 0.0], ["Sc", 6.777, 0.0, 0.0], ["Al", -0.598, 13.071, 0.003], ["Sc", 9.228, 5.223, 0.009], ["Al", -0.621, 1.873, 0.457], ["Al", 0.615, 4.487, 0.459], ["Al", 1.851, 7.104, 0.477], ["Al", 5.544, 14.958, 0.487], ["Al", 3.089, 9.731, 0.486], ["Al", 4.32, 12.347, 0.494], ["Sc", 5.532, 3.779, 0.946], ["Al", 6.766, 6.392, 0.953], ["Al", 4.318, 1.162, 0.952], ["Al", -4.309, 11.626, 0.959], ["Sc", 8.009, 9.004, 0.962], ["Sc", -3.058, 14.239, 0.974], ["Al", 10.463, 3.041, 1.435], ["Al", -1.854, 5.673, 1.447], ["Al", 9.232, 0.449, 1.447], ["Al", 1.859, 13.518, 1.461], ["Al", 0.628, 10.891, 1.461], ["Al", -0.619, 8.276, 1.464], ["Sc", 1.844, 2.303, 1.893], ["Sc", 4.296, 7.549, 1.933], ["Al", 3.082, 4.914, 1.947], ["Al", -5.528, 15.393, 1.948], ["Al", 5.544, 10.163, 1.949], ["Sc", 6.779, 12.793, 1.957], ["Al", 9.232, 6.839, 2.39], ["Al", -3.063, 9.475, 2.403], ["Al", -1.819, 12.064, 2.422], ["Al", -0.598, 14.712, 2.429], ["Al", 6.774, 1.628, 2.433], ["Al", 7.965, 4.211, 2.438], ["Sc", 0.617, 6.079, 2.848], ["Al", -0.625, 3.458, 2.855], ["Sc", 11.706, 0.858, 2.872], ["Al", 1.841, 8.698, 2.894], ["Sc", 3.091, 11.329, 2.913], ["Al", 4.313, 13.95, 2.929], ["Al", 7.998, 10.622, 3.356], ["Al", 5.559, 5.391, 3.363], ["Al", 4.326, 2.711, 3.364], ["Al", 6.741, 7.986, 3.373], ["Al", -4.282, 13.226, 3.381], ["Al", 3.096, 0.161, 3.398], ["Sc", 10.425, 4.667, 3.81], ["Sc", 1.864, 15.142, 3.843], ["Sc", -0.603, 9.889, 3.884], ["Al", 9.214, 2.053, 3.891], ["Al", 0.66, 12.533, 3.899], ["Al", -1.84, 7.287, 3.93], ["Al", 1.806, 3.868, 4.269], ["Al", 6.763, 14.389, 4.352], ["Al", 5.498, 11.742, 4.362], ["Al", 0.617, 1.325, 4.366], ["Al", 3.024, 6.558, 4.371], ["Al", 4.306, 9.105, 4.375], ["Sc", 9.212, 8.484, 4.718], ["Sc", -1.795, 13.684, 4.812], ["Al", 7.954, 5.866, 4.817], ["Al", -3.012, 11.052, 4.88], ["Al", 5.596, 0.62, 4.881], ["Sc", 6.728, 3.277, 5.01], ["Al", -0.71, 5.073, 5.133], ["Al", 11.688, 2.454, 5.196], ["Al", 1.874, 10.285, 5.203], ["Al", 0.693, 7.685, 5.296], ["Al", 4.299, 15.592, 5.341], ["Al", 3.096, 13.004, 5.387], ["Al", 4.157, 4.394, 5.428], ["Sc", 7.983, 12.231, 5.716], ["Al", 6.733, 9.567, 5.743], ["Al", -4.238, 14.815, 5.781], ["Sc", 3.097, 1.761, 5.866], ["Sc", 5.52, 6.928, 5.89], ["Al", 10.286, 6.238, 6.184], ["Al", -0.482, 11.576, 6.227], ["Al", 9.296, 3.66, 6.292], ["Al", 8.038, 1.082, 6.293], ["Al", 0.701, 14.203, 6.376], ["Al", 5.485, 13.244, 6.758], ["Al", 3.052, 7.973, 6.785], ["Sc", 13.026, 0.181, 6.802], ["O", -0.252, 4.717, 6.825], ["Sc", 4.171, 10.611, 6.857], ["Sc", 1.9, 5.211, 6.919], ["Sc", -1.549, 8.75, 7.007], ["Al", 9.263, 10.156, 7.058], ["O", -1.965, 6.848, 7.202], ["Al", 8.172, 7.636, 7.219], ["Al", -1.718, 15.123, 7.238], ["Al", -0.085, 2.974, 7.287], ["Al", -3.022, 12.71, 7.43], ["Al", 7.256, 5.197, 7.559], ["Al", 10.723, 1.812, 7.633], ["Al", 1.251, 9.836, 7.656], ["Al", 4.813, 3.923, 7.857], ["Al", 2.02, 12.429, 7.905], ["Sc", 3.305, 14.962, 8.063], ["Al", 6.704, 10.837, 8.101], ["O", 5.257, 14.187, 8.335], ["Al", 7.957, 13.239, 8.369], ["Al", 2.256, 2.605, 8.378], ["Sc", -1.145, 5.677, 8.551], ["O", -5.893, 15.033, 8.56], ["Al", 1.17, 7.342, 8.616], ["Sc", 7.451, 2.666, 8.753], ["Al", -0.465, 12.017, 8.807], ["Al", 9.936, 4.133, 8.868], ["Al", 6.016, 7.681, 8.9], ["Al", 4.825, 1.351, 9.003], ["Al", -2.632, 10.503, 9.099], ["Sc", -3.948, 15.526, 9.132], ["Al", 3.701, 6.212, 9.149], ["Al", 8.53, 9.175, 9.361], ["Sc", 4.799, 12.564, 9.576], ["Al", 1.217, 4.651, 9.717], ["Al", 12.291, 2.954, 9.801], ["Al", 2.513, 10.752, 9.832], ["Sc", 6.149, 15.56, 9.848], ["Al", 7.22, 0.096, 9.932], ["Al", -1.332, 14.331, 10.037], ["Al", 9.814, 1.526, 10.05], ["Sc", -0.114, 9.406, 10.067], ["Sc", 8.554, 6.417, 10.138], ["Al", -2.553, 7.961, 10.143], ["Al", 6.118, 4.946, 10.214], ["Al", -3.714, 12.794, 10.294], ["Al", 4.95, 9.781, 10.466], ["Al", 7.372, 11.469, 10.57], ["Sc", 3.657, 3.513, 10.59], ["Al", 1.094, 1.944, 10.787], ["Al", 2.436, 8.26, 10.846], ["Sc", 1.16, 13.112, 11.003], ["Al", -0.096, 6.795, 11.089], ["Al", 3.579, 14.679, 11.099], ["Al", 11.021, 5.284, 11.158], ["Al", 8.561, 3.759, 11.288], ["Al", -1.324, 11.637, 11.386], ["Al", 6.11, 2.292, 11.41], ["Al", 3.623, 0.8, 11.591], ["Sc", -3.796, 10.181, 11.661], ["Al", 7.316, 8.638, 11.688], ["Sc", 4.9, 7.131, 11.707], ["Al", -5.058, 15.029, 11.823], ["Al", 6.059, 13.552, 11.984], ["Al", 2.416, 5.667, 12.008], ["Al", 3.606, 11.988, 12.135], ["Sc", -0.073, 4.191, 12.218], ["Al", 11.049, 2.583, 12.28], ["Al", 1.157, 10.482, 12.341], ["Al", -0.088, 15.312, 12.527], ["Sc", 8.498, 1.165, 12.534], ["Al", -1.336, 8.973, 12.54], ["Al", 9.76, 7.468, 12.651], ["Al", 7.317, 5.97, 12.728], ["Sc", -2.55, 13.838, 12.756], ["Al", 4.87, 4.502, 12.929], ["Al", 8.535, 12.373, 12.982], ["Sc", 6.075, 10.845, 13.085], ["Al", 2.384, 2.97, 13.117], ["Al", 3.629, 9.326, 13.222], ["Al", -0.11, 1.477, 13.259], ["Al", 11.026, 0.003, 13.384], ["Sc", 1.153, 7.817, 13.463], ["Al", 2.369, 14.164, 13.557], ["Al", -1.328, 6.327, 13.631], ["Al", -0.069, 12.69, 13.719], ["Sc", 9.772, 4.806, 13.735], ["Al", 7.307, 3.331, 13.895], ["Al", -2.545, 11.194, 13.961], ["Sc", 4.853, 1.825, 14.034], ["Al", 8.52, 9.669, 14.11], ["Al", 6.062, 8.164, 14.206], ["Al", 2.372, 0.341, 14.208], ["Al", 3.631, 6.684, 14.392], ["Sc", 7.316, 14.508, 14.428], ["Al", 4.837, 13.026, 14.537], ["Al", 1.171, 5.173, 14.591], ["Sc", 2.387, 11.517, 14.72], ["Al", -1.304, 3.676, 14.729], ["Al", 9.771, 2.159, 14.872], ["Al", -0.073, 10.016, 14.902], ["Al", 7.297, 0.65, 15.037], ["Sc", -2.552, 8.518, 15.074], ["Al", -1.31, 14.856, 15.182], ["Al", 8.536, 7.001, 15.183], ["Sc", 6.083, 5.509, 15.341], ["Al", -3.767, 13.365, 15.372], ["Al", 3.628, 4.01, 15.529], ["Al", 7.295, 11.846, 15.529], ["Al", 4.833, 10.344, 15.679], ["Sc", 1.17, 2.52, 15.703], ["Al", 12.247, 0.996, 15.832], ["Al", 2.4, 8.849, 15.854], ["Sc", 3.604, 15.18, 16.002], ["Al", -0.079, 7.35, 16.029], ["Al", 1.15, 13.69, 16.169], ["Al", 11.007, 5.849, 16.169]], "upper_crystal": {"fills_the_heights_above_A": 16.249, "vectors_A": [[-13.5538, 0.0, 0.0], [6.1608, -15.6828, 0.0], [-4.9287, -3.001, 0.3211]], "atoms_A": [["Sc", 9.775, -0.492, 16.008], ["Al", 7.311, -1.992, 16.169], ["Al", 7.311, 0.67, 15.045], ["Al", 8.543, -1.508, 13.6]]}}, "run_times": ["search for the boundary's low forms, on the learned potentials NEP89, PET-MAD-XS and PET-MAD, 5 runs: 9,157 to 9,288 s each on 32 vCPUs (AMD EPYC, Intel Xeon).", "anneals by molecular dynamics, and relaxations with a learned potential, and not DFT (396 atoms): 405 s on one shared H100.", "r²SCAN relaxation of a form of the boundary, in our DFT code, 16 runs (396 atoms): 17 to 22 s each on one H100.", "r²SCAN single points of the grains' perfect crystals, in our DFT code (4 atoms): 10 s on one H200.", "r²SCAN relaxation of the clean boundary, in our DFT code (388 atoms): 11 s on one H200.", "relaxations of the guest in the perfect crystal's holes, on the learned potential PET-MAD (145 atoms): 184 s on 32 vCPUs (AMD EPYC).", "r²SCAN relaxation of the guest in the perfect crystal, in our DFT code, 3 runs (145 atoms): 10 to 21 s each on one H200.", "r²SCAN single point of the perfect supercell, in our DFT code, 2 runs (144 atoms): 13 to 31 s each on one H200.", "r²SCAN single point of the guest in the perfect crystal, in our DFT code (145 atoms): 46 s on one H200.", "PBEsol relaxation of the bulk, in our DFT code (4 atoms): 6 s on 16 vCPUs (AMD EPYC).", "PBEsol single point of the guest in the perfect crystal, in our DFT code (145 atoms): 27 s on one H200.", "PBEsol single point of the perfect supercell, in our DFT code (144 atoms): 38 s on one H200.", "RPBE relaxation of the bulk, in our DFT code (4 atoms): 6 s on 16 vCPUs (AMD EPYC).", "RPBE single point of the guest in the perfect crystal, in our DFT code (145 atoms): 29 s on one H200.", "RPBE single point of the perfect supercell, in our DFT code (144 atoms): 21 s on one H200.", "r²SCAN single point of the bicrystal with its guests, in our DFT code (396 atoms): 73 s on one H100.", "r²SCAN single points of the grains' perfect crystals, in our DFT code (4 atoms): 15 s on one H100.", "PBEsol single point of the bicrystal with its guests, in our DFT code (396 atoms): 25 s on one H100.", "PBEsol single points of the grains' perfect crystals, in our DFT code (4 atoms): 11 s on one H100.", "RPBE single point of the bicrystal with its guests, in our DFT code (396 atoms): 24 s on one H100.", "RPBE single points of the grains' perfect crystals, in our DFT code (4 atoms): 14 s on one H100.", "r²SCAN single point of the bicrystal, in our DFT code (388 atoms): 67 s on one H100.", "PBEsol single point of the bicrystal, in our DFT code (388 atoms): 35 s on one H100.", "RPBE single point of the bicrystal, in our DFT code (388 atoms): 36 s on one H100.", "r²SCAN transmission in our DFT code, 2 runs (570 to 574 atoms): 906 to 954 s each on one H100.", "PBEsol transmission in our DFT code, 2 runs (570 to 574 atoms): 785 to 851 s each on one H100.", "LAK transmission in our DFT code, 2 runs (570 to 574 atoms): 1,031 to 1,071 s each on one H100.", "r²SCAN relaxation of the boundary with its guests taken out again, in our DFT code (388 atoms): 21 s on one H100."]}